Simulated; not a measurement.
{"subject": "A step of wet etching: the Si–C bond of Si(OH)F₂–CH₂SiH₃, attacked in water by F⁻, with 3 further water molecules", "context": "The cluster is a free molecule that stands for one site of SiC or SiCO, with no lattice to hold it. The etchant is met in ammonium fluoride and buffered HF. Clusters and etchants are crossed systematically, so this needn't be a workable etch, and one step's rate isn't a film's etch rate.", "cluster_smiles": "O[Si:1](F)(F)[CH2:2][SiH3]", "etchant_smiles": "[F-:3]", "numbered_atoms": "1 is the centre, 2 leaves it, and 3 or an atom like it attacks. Protons on N, O, S and halogens are free to move, so the names are of the starting forms.", "total_charge": -1, "method": {"search": "A learned potential (OrbMol-v2), with a correction for the solvent that we fitted to DFT, searched at random for the complexes, intermediates and saddles, with protons passing directly or by way of the other molecules. It kept only paths on which the named etchant breaks the named bond, though a water may bind the centre too, and which leave the cluster's other bonds whole. So an attack by another of the molecules, on another bond or on a capping group may be faster. Most of that search ran on a quicker network that we taught to copy the potential, which then refined the lowest. All structures are closed shells, so no path by way of radicals, or of the solid's own electrons and holes, was searched.", "structures_and_vibrations": "B3LYP-D4 in PySCF, in a C-PCM continuum of water with SMD's radii (but at least 2 Å for metals), then converged the lowest candidates, followed each saddle downhill to both its ends by relaxations in short steps, and gave the vibrations, by differences of its forces. Its basis is def2-SVP on H to F, and def2-TZVP on heavier atoms without the main groups' f functions, with diffuse functions on N, chalcogens and halogens. Every structure, vibration and energy here is from DFT or beyond. ", "energies": "Final energies are single points by PySCF, in the def2-TZVPD basis with density fitting, in SMD's continuum of water at 25 °C, with SMD18's radii for Br and I and at least 2 Å for each metal. Elements past Kr have def2's scalar-relativistic core potentials, and there is no other relativity, no spin–orbit coupling and no counterpoise correction. The second continuum is C-PCM, with 1.2 times the van der Waals radii (1.32 Å for H, and at least 2.4 Å for metals) and no surface tensions. The values in a vacuum are on the same structures. There most ions with two or more negative charges don't bind their last electrons, which only the basis holds in. CCSD(T) is a composite estimate of its basis limit in a vacuum, with ωB97M-V's solvation energy added: Hartree–Fock in quadruple zeta, MP2's correlation extrapolated from triple and quadruple zeta (both by PySCF), and Psi4's DLPNO-CCSD(T) less its local MP2 in triple zeta, with its normal cut-offs, but for a tight one on pairs and looser ones on triples. The bases are jun-cc-pV(n+d)Z for H, B to F and Al to Cl, cc-pwCVnZ for the d block, and aug-cc-pwCVnZ less its highest diffuse shell for the heavier p block, with core potentials from Cu on. The d block's outer cores and the heavier p block's d shells are correlated, and other cores are frozen. On 14 small reactions of ours, the local approximation was 0.014 eV (0.6% of their mean size) from canonical CCSD(T) on average, and at most 0.04 eV (3%), and bound every complex a little too weakly.", "charges_and_bond_orders": "Charges, Wiberg's bond orders (both in intrinsic atomic orbitals) and frontier levels are ωB97M-V's in SMD. Atoms are numbered by their lines in that point's own structure, and angles are in degrees.", "free_energies": "A free energy adds to each method's energy the zero-point and thermal terms of a rigid rotor and harmonic oscillator, with Grimme's free-rotor entropy for soft modes, at 1 mol/L. Each state is the lowest arrangement that was found for it, with no symmetry number or entropy of conformers, so values are for one bond. Changes of conformer and of hydrogen bonds, the moves of protons away from an intermediate's centre or within the reactants' and products' complexes, and a metal's uptake of water are all taken to be fast.", "barriers_and_rates": "The barrier is the largest rise in free energy along the path, from the separate reactants, their complex, or any intermediate that is reached before that rise's top. B3LYP-D4, with estimated thermal terms, judges which minima off the path are so reached. But where such a minimum seemed deep enough to raise the barrier, and its way in lay within about 30 kJ/mol of that top, ωB97M-V at 25 °C settles it for all methods. Every method's barrier is along the path that is lowest by ωB97M-V, which needn't be its own lowest. Rates are Eyring's, with no tunnelling or recrossing. The continuum is that of pure water at 25 °C at every temperature, which is a rough stand-in for a hot or concentrated bath, and its own entropy is counted in the energy. Bringing molecules together costs a gas's entropy here, so a barrier from the separate reactants probably grows too fast with temperature, by roughly 15 kJ/mol in 100 K, and these rates give no reliable activation energy."}, "known_errors": "These calculations missed their check against measurements, in every method. On 31 measured rates of molecules in water, ωB97M-V's barriers are 13 kJ/mol (17%) off on average, which is over a hundredfold in rate. It orders 49 of 53 clearly different pairs of molecules' rates rightly, but its differences are about as far off as the measured ones are large. Against 19 etch rates of Si, Ge and their compounds, each taken as one site's barrier, it's 27 kJ/mol (30%) off, and orders only 16 of 21 clear pairs rightly, so it doesn't predict selectivities. Its 22 activation energies are 30 kJ/mol (51%) too low on average. No molecule tested an oxidation, fluoride's attack on Si, or any bond of Si or Ge but Si–O, and nothing tested HfO₂, ZrO₂, a low-k film or any III–V compound but AlN. In our own tests, three new searches in place of the one, with an earlier and less thorough way of following them up, moved 102 barriers by 4 kJ/mol (6%) on average, 13 of them by over 10, and by at most 26. Converging and vibrating the structures again in a triple-zeta basis on every atom moved 21 smaller cases' barriers by 1.2 kJ/mol (1.4%) on average, and by at most 4. The forces leave out the grid's response. Adding it, on a finer grid, moved 34 structures' free energies by 0.3 kJ/mol on average (0.4% of a typical barrier), and by at most 3.", "separate_reactants": {"about": "The zero of every level is the cluster alone at 1 mol/L, and the etchant together with its waters at 1 mol/L, each in the continuum.", "cluster": {"centre": "Si2", "centre's_charge": 1.97, "centre's_neighbours": [{"atoms": "Si2–C5", "group": "CH₂(Si), which leaves", "length_ang": 1.821, "bond_order": 0.82, "charge": -1.16}, {"atoms": "Si2–O1", "group": "OH", "length_ang": 1.62, "bond_order": 0.81, "charge": -0.9, "hydrogen_bonds_accepted": 0, "angle_from_the_leaving_atom": 112}, {"atoms": "Si2–F3", "group": "F", "length_ang": 1.612, "bond_order": 0.63, "charge": -0.58, "hydrogen_bonds_accepted": 0, "angle_from_the_leaving_atom": 111}, {"atoms": "Si2–F4", "group": "F", "length_ang": 1.612, "bond_order": 0.63, "charge": -0.58, "hydrogen_bonds_accepted": 0, "angle_from_the_leaving_atom": 111}], "highest_filled_eV": -11.476, "lowest_empty_eV": 0.779}, "etchant_with_its_waters": {"molecules": "F⁻ + 3 H₂O", "highest_filled_eV": -11.043, "imaginary_modes_counted_as_real_per_cm": ["44i"]}}, "mechanism": "associative: the centre takes a new group, and the bond breaks afterwards", "lowest_path_found": [{"point": "the reactants' complex", "molecules": "Si₂CH₆OF₂ + F⁻ + 3 H₂O", "free_energy_at_25_C_kJ_per_mol": {"ωB97M-V": 12.9, "PBE0-D3(BJ)": 8.6, "r²SCAN-D4": 5.8, "LC-ωPBE-D3(BJ)": 15.5, "CCSD(T)": 15.9, "ωB97M-V in C-PCM": 11.3}, "energy_without_thermal_terms_by_ωB97M-V_kJ_per_mol": -53.1, "centre": "Si2", "centre's_charge": 1.96, "centre's_neighbours": [{"atoms": "Si2–C5", "group": "CH₂(Si), which leaves", "length_ang": 1.831, "bond_order": 0.79, "charge": -1.16}, {"atoms": "Si2–O1", "group": "OH", "length_ang": 1.603, "bond_order": 0.85, "charge": -0.96, "hydrogen_bonds_accepted": 0, "angle_from_the_leaving_atom": 117}, {"atoms": "Si2–F3", "group": "F", "length_ang": 1.619, "bond_order": 0.62, "charge": -0.59, "hydrogen_bonds_accepted": 0, "angle_from_the_leaving_atom": 109}, {"atoms": "Si2–F4", "group": "F", "length_ang": 1.615, "bond_order": 0.62, "charge": -0.59, "hydrogen_bonds_accepted": 0, "angle_from_the_leaving_atom": 110}], "imaginary_modes_counted_as_real_per_cm": ["10i"]}, {"point": "saddle 1", "what": "Between the two ends of its descents, Si2–F7 forms.", "unstable_mode_per_cm": "151i", "that_mode_mostly_changes": ["Si2–F7"], "free_energy_at_25_C_kJ_per_mol": {"ωB97M-V": 23.0, "PBE0-D3(BJ)": 29.2, "r²SCAN-D4": 20.0, "LC-ωPBE-D3(BJ)": 30.6, "CCSD(T)": 28.1, "ωB97M-V in C-PCM": 23.2}, "energy_without_thermal_terms_by_ωB97M-V_kJ_per_mol": -42.4, "centre": "Si2", "centre's_charge": 1.92, "centre's_neighbours": [{"atoms": "Si2–C5", "group": "CH₂(Si), which leaves", "length_ang": 1.844, "bond_order": 0.78, "charge": -1.14}, {"atoms": "Si2–O1", "group": "OH", "length_ang": 1.631, "bond_order": 0.79, "charge": -0.92, "hydrogen_bonds_accepted": 0, "angle_from_the_leaving_atom": 122}, {"atoms": "Si2–F3", "group": "F", "length_ang": 1.62, "bond_order": 0.62, "charge": -0.58, "hydrogen_bonds_accepted": 0, "angle_from_the_leaving_atom": 116}, {"atoms": "Si2–F4", "group": "F", "length_ang": 1.648, "bond_order": 0.57, "charge": -0.62, "hydrogen_bonds_accepted": 0, "angle_from_the_leaving_atom": 102}, {"atoms": "Si2–F7", "group": "F", "length_ang": 2.342, "bond_order": 0.17, "charge": -0.64, "hydrogen_bonds_accepted": 3, "angle_from_the_leaving_atom": 82}], "other_imaginary_modes_counted_as_real_per_cm": ["14i"]}, {"point": "intermediate 1", "what": "an adduct", "molecules": "Si₂CH₆OF₃⁻ + 3 H₂O", "free_energy_at_25_C_kJ_per_mol": {"ωB97M-V": 1.8, "PBE0-D3(BJ)": 7.0, "r²SCAN-D4": 1.3, "LC-ωPBE-D3(BJ)": 9.2, "CCSD(T)": 3.7, "ωB97M-V in C-PCM": -3.3}, "energy_without_thermal_terms_by_ωB97M-V_kJ_per_mol": -72.6, "centre": "Si2", "centre's_charge": 1.91, "centre's_neighbours": [{"atoms": "Si2–C5", "group": "CH₂(Si), which leaves", "length_ang": 1.87, "bond_order": 0.74, "charge": -1.13}, {"atoms": "Si2–O1", "group": "OH", "length_ang": 1.688, "bond_order": 0.68, "charge": -0.88, "hydrogen_bonds_accepted": 1, "angle_from_the_leaving_atom": 122}, {"atoms": "Si2–F3", "group": "F", "length_ang": 1.737, "bond_order": 0.46, "charge": -0.64, "hydrogen_bonds_accepted": 1, "angle_from_the_leaving_atom": 93}, {"atoms": "Si2–F4", "group": "F", "length_ang": 1.73, "bond_order": 0.48, "charge": -0.67, "hydrogen_bonds_accepted": 0, "angle_from_the_leaving_atom": 93}, {"atoms": "Si2–F7", "group": "F", "length_ang": 1.651, "bond_order": 0.59, "charge": -0.6, "hydrogen_bonds_accepted": 0, "angle_from_the_leaving_atom": 119}]}, {"point": "saddle 2", "what": "Between the two ends of its descents, Si2–O8 forms, Si2–C5 breaks and H18 moves from O8 to C5.", "unstable_mode_per_cm": "1415i", "that_mode_mostly_changes": ["C5–H18", "O8–H18"], "free_energy_at_25_C_kJ_per_mol": {"ωB97M-V": 137.8, "PBE0-D3(BJ)": 138.8, "r²SCAN-D4": 121.2, "LC-ωPBE-D3(BJ)": 147.1, "CCSD(T)": 148.2, "ωB97M-V in C-PCM": 128.3}, "energy_without_thermal_terms_by_ωB97M-V_kJ_per_mol": 69.3, "centre": "Si2", "centre's_charge": 1.94, "centre's_neighbours": [{"atoms": "Si2–C5", "group": "CH₂(Si), which leaves", "length_ang": 2.261, "bond_order": 0.32, "charge": -1.1}, {"atoms": "Si2–O1", "group": "OH", "length_ang": 1.718, "bond_order": 0.62, "charge": -0.89, "hydrogen_bonds_accepted": 1, "angle_from_the_leaving_atom": 173}, {"atoms": "Si2–F3", "group": "F", "length_ang": 1.688, "bond_order": 0.51, "charge": -0.65, "hydrogen_bonds_accepted": 0, "angle_from_the_leaving_atom": 88}, {"atoms": "Si2–F4", "group": "F", "length_ang": 1.693, "bond_order": 0.51, "charge": -0.65, "hydrogen_bonds_accepted": 0, "angle_from_the_leaving_atom": 88}, {"atoms": "Si2–F7", "group": "F", "length_ang": 1.68, "bond_order": 0.54, "charge": -0.63, "hydrogen_bonds_accepted": 0, "angle_from_the_leaving_atom": 88}, {"atoms": "Si2–O8", "group": "OH₂", "length_ang": 1.863, "bond_order": 0.42, "charge": -0.81, "hydrogen_bonds_accepted": 0, "angle_from_the_leaving_atom": 77}], "other_changing_bonds": [{"atoms": "C5–H18", "length_ang": 1.476, "bond_order": 0.33}, {"atoms": "O8–H18", "length_ang": 1.168, "bond_order": 0.45}]}, {"point": "the products' complex", "molecules": "SiH₂O₂F₃⁻ + SiCH₆ + 2 H₂O", "free_energy_at_25_C_kJ_per_mol": {"ωB97M-V": -88.8, "PBE0-D3(BJ)": -75.8, "r²SCAN-D4": -92.0, "LC-ωPBE-D3(BJ)": -77.3, "CCSD(T)": -88.9, "ωB97M-V in C-PCM": -96.2}, "energy_without_thermal_terms_by_ωB97M-V_kJ_per_mol": -159.4, "centre": "Si2", "centre's_charge": 2.0, "centre's_neighbours": [{"atoms": "Si2–C5", "group": "CH₃(Si), which leaves", "length_ang": 4.169, "bond_order": 0, "charge": -0.88}, {"atoms": "Si2–O1", "group": "OH", "length_ang": 1.678, "bond_order": 0.68, "charge": -0.89, "hydrogen_bonds_accepted": 1}, {"atoms": "Si2–F3", "group": "F", "length_ang": 1.717, "bond_order": 0.5, "charge": -0.66, "hydrogen_bonds_accepted": 0}, {"atoms": "Si2–F4", "group": "F", "length_ang": 1.689, "bond_order": 0.51, "charge": -0.66, "hydrogen_bonds_accepted": 0}, {"atoms": "Si2–F7", "group": "F", "length_ang": 1.644, "bond_order": 0.59, "charge": -0.61, "hydrogen_bonds_accepted": 0}, {"atoms": "Si2–O8", "group": "OH", "length_ang": 1.676, "bond_order": 0.69, "charge": -0.9, "hydrogen_bonds_accepted": 1}], "imaginary_modes_counted_as_real_per_cm": ["8i"]}], "barrier": {"at_25_C_kJ_per_mol": {"ωB97M-V": 137.8, "PBE0-D3(BJ)": 138.8, "r²SCAN-D4": 121.2, "LC-ωPBE-D3(BJ)": 147.1, "CCSD(T)": 148.2, "ωB97M-V in C-PCM": 131.6}, "range_over_the_methods_kJ_per_mol": 27.0, "that_range_as_percent_of_ωB97M-V's_barrier": 20, "by_ωB97M-V_it_runs": "from the separate reactants to saddle 2", "its_parts_by_ωB97M-V_kJ_per_mol": {"energy_in_a_vacuum": 9.6, "the_continuum": 59.7, "zero_point_energy": 4.9, "thermal_enthalpy": -6.3, "minus_T_times_entropy": 70.0}, "the_same_rise_by_the_structures'_B3LYP-D4_kJ_per_mol": 166.4}, "rates": [{"celsius": 25, "barrier_by_ωB97M-V_kJ_per_mol": 137.8, "log10_of_the_rate_per_second_with_1_mol_per_L_of_etchant": {"ωB97M-V": -11.4, "PBE0-D3(BJ)": -11.5, "r²SCAN-D4": -8.4, "LC-ωPBE-D3(BJ)": -13.0, "CCSD(T)": -13.2, "ωB97M-V in C-PCM": -10.3}, "log10_of_the_dilute_rate_constant_from_the_separate_reactants_by_ωB97M-V_L_per_mol_s": -11.4}, {"celsius": 80, "barrier_by_ωB97M-V_kJ_per_mol": 150.0, "log10_of_the_rate_per_second_with_1_mol_per_L_of_etchant": {"ωB97M-V": -9.3, "PBE0-D3(BJ)": -9.5, "r²SCAN-D4": -6.9, "LC-ωPBE-D3(BJ)": -10.7, "CCSD(T)": -10.8, "ωB97M-V in C-PCM": -7.9}}], "net_reaction": {"about": "That bond's reaction with the neutral reagent, between separate molecules in the continuum with no explicit water, each at 1 mol/L but for water, which is pure. Against eight measured equilibria, ωB97M-V's net reactions are 28 kJ/mol (109%) too favourable for the four in which HF replaces a borate's OH, and 6 (47%) off on average for the rest. Against the NBS tables (Wagman et al., J. Phys. Chem. Ref. Data 11, Suppl. 2, 1982), ωB97M-V in SMD hydrates a lone HF 14 kJ/mol (43%) too weakly, and a water 4 kJ/mol (16%) too strongly, which by itself makes the side with HF too high.", "smiles": "F + O[Si](F)(F)C[SiH3] >> C[SiH3] + O[Si](F)(F)F", "free_energy_at_25_C_kJ_per_mol": {"ωB97M-V": -108.7, "PBE0-D3(BJ)": -102.5, "r²SCAN-D4": -116.5, "LC-ωPBE-D3(BJ)": -100.4, "CCSD(T)": -113.0, "ωB97M-V in C-PCM": -112.9}, "energy_without_thermal_terms_by_ωB97M-V_kJ_per_mol": -102.4}, "other_saddles_or_held_points": {"about": "These are the structures' own B3LYP-D4 energies, with no thermal terms, above the reactants' complex. None is on the paths above.", "list": [{"between": ["the reactants' complex", "an adduct"], "is_a_saddle": true, "energy_kJ_per_mol": 82.2, "changing_bonds_ang": ["Si–F 2.37", "Si–O 2.09"]}]}, "starts_in_the_search": 8380, "series": ["Si–CH₂SiH₃, with OH or F on the centre, in which what changes is the number of F groups on the centre", "Si(OH)F₂–CH₂SiH₃ with each etchant"], "structures_ang": {"the separate cluster": ["O -2.133 -0.373 -1.530", "Si -1.218 0.187 -0.316", "F -1.182 1.797 -0.374", "F -1.950 -0.107 1.090", "C 0.461 -0.518 -0.341", "Si 1.703 0.136 0.915", "H -3.053 -0.086 -1.651", "H 0.880 -0.361 -1.351", "H 0.367 -1.610 -0.201", "H 1.187 -0.039 2.296", "H 1.958 1.580 0.682", "H 2.980 -0.606 0.781"], "the reactants' complex": ["O -0.968 1.078 -1.865", "Si 0.587 0.736 -2.052", "F 1.457 2.102 -2.055", "F 0.757 0.202 -3.566", "C 1.330 -0.449 -0.871", "Si 0.637 -2.194 -0.843", "F -1.821 1.617 0.375", "O 0.364 2.189 1.718", "O -2.270 -0.655 1.595", "O 0.273 -0.428 2.792", "H -1.347 1.308 -0.931", "H 2.415 -0.510 -1.069", "H 1.211 -0.023 0.141", "H 1.267 -2.975 0.251", "H -0.832 -2.179 -0.629", "H 0.911 -2.881 -2.131", "H 1.068 2.333 1.068", "H -0.457 2.024 1.180", "H -2.266 -1.342 0.912", "H -2.143 0.199 1.099", "H 0.441 0.481 2.462", "H -0.614 -0.631 2.419"], "saddle 1": ["O 1.274 -1.523 -1.017", "Si -0.351 -1.398 -0.965", "F -1.024 -0.763 -2.294", "F -0.686 -2.975 -1.308", "C -1.273 -1.156 0.614", "Si -0.242 -1.297 2.174", "F 0.116 0.878 -0.670", "O -0.799 2.466 1.233", "O 2.678 0.801 -0.467", "O -0.532 2.341 -2.769", "H 1.843 -0.744 -0.818", "H -2.064 -1.924 0.668", "H -1.759 -0.169 0.623", "H 0.383 -2.643 2.269", "H 0.841 -0.282 2.205", "H -1.096 -1.100 3.374", "H -0.455 1.848 0.542", "H -0.286 2.257 2.027", "H 1.716 1.047 -0.473", "H 2.943 0.834 0.465", "H -0.301 1.763 -1.999", "H -0.927 1.736 -3.414"], "intermediate 1": ["O -0.927 -0.171 -1.714", "Si -1.932 -0.318 -0.367", "F -1.411 1.275 0.093", "F -2.515 -1.830 -0.972", "C -1.349 -1.080 1.238", "Si 0.331 -1.894 1.129", "F -3.469 0.275 -0.473", "O 2.792 1.560 0.038", "O 0.626 2.171 1.727", "O 1.163 1.506 -2.150", "H -0.112 1.842 1.178", "H -1.300 -0.325 2.039", "H -2.057 -1.865 1.552", "H 0.332 -2.987 0.119", "H 0.721 -2.492 2.435", "H 1.392 -0.928 0.747", "H 0.400 0.892 -1.996", "H 2.243 1.498 -0.784", "H 1.425 1.972 1.188", "H 3.025 0.643 0.246", "H -0.958 -0.935 -2.308", "H 1.581 1.189 -2.964"], "saddle 2": ["O -1.938 0.327 -1.462", "Si -0.921 0.890 -0.198", "F -1.322 -0.452 0.746", "F -0.379 2.225 -1.085", "C 0.588 1.443 1.392", "Si 2.343 1.144 1.953", "F -2.039 1.844 0.616", "O 0.628 0.015 -0.751", "O -2.002 -2.334 -1.883", "O 0.472 -2.706 -0.793", "H -2.035 -2.492 -2.839", "H 0.515 2.536 1.275", "H -0.031 1.137 2.250", "H 2.668 1.854 3.223", "H 3.327 1.604 0.933", "H 2.600 -0.305 2.187", "H -0.436 -2.695 -1.190", "H 0.883 0.545 0.258", "H 0.363 -3.123 0.076", "H -2.011 -1.344 -1.781", "H -1.879 0.861 -2.266", "H 0.604 -0.975 -0.662"], "the products' complex": ["O -2.174 0.561 0.248", "Si -1.574 1.038 1.741", "F -1.744 -0.556 2.354", "F -1.433 2.617 1.157", "C 0.515 -1.914 -0.333", "Si 2.030 -1.882 -1.425", "F -2.629 1.562 2.887", "O 0.065 1.040 2.091", "O -0.579 1.210 -1.917", "O 1.605 1.752 -0.194", "H -0.938 2.007 -2.336", "H 0.618 -2.682 0.450", "H -0.390 -2.137 -0.921", "H 3.246 -1.536 -0.643", "H 1.892 -0.887 -2.521", "H 2.263 -3.212 -2.053", "H 0.911 1.595 -0.871", "H 0.378 -0.939 0.155", "H 1.150 1.534 0.646", "H -1.207 1.004 -1.186", "H -2.385 -0.383 0.197", "H 0.382 0.208 2.472"]}, "run_times": ["search by a learned potential (OrbMol-v2) plus a model of solvation, 3 runs (10 to 22 atoms): 79 to 1,393 s each on 16 vCPUs (AMD EPYC, Intel Xeon).", "convergence of saddles, with the descents to their ends, by B3LYP-D4 in C-PCM water, in PySCF, 4 runs (22 atoms): 516 to 1,029 s each on 8 vCPUs (AMD EPYC, Intel Xeon).", "relaxation of the lowest candidates by B3LYP-D4 in C-PCM water, in PySCF, 3 runs (22 atoms): 257 to 363 s each on 8 vCPUs (AMD EPYC).", "vibrations by B3LYP-D4 in C-PCM water, in PySCF, 5 runs (22 atoms): 378 to 581 s each on 16 vCPUs (AMD EPYC, Intel Xeon).", "relaxation of the lowest candidates by B3LYP-D4 in C-PCM water, in PySCF, 5 runs (2 to 12 atoms): 12 to 158 s each on 4 vCPUs (AMD EPYC, Intel Xeon).", "vibrations by B3LYP-D4 in C-PCM water, in PySCF, 5 runs (2 to 12 atoms): 7 to 220 s each on 4 vCPUs (AMD EPYC, Intel Xeon).", "search by a learned potential (OrbMol-v2) plus a model of solvation, 3 runs (2 to 8 atoms): 11 to 93 s each on 4 vCPUs (AMD EPYC, Intel Xeon).", "def2-TZVPD single points in PySCF, in four functionals in SMD water, and in ωB97M-V also in C-PCM and a vacuum, 10 runs (2 to 22 atoms): 11 to 673 s each on 4 vCPUs (AMD EPYC, Intel Xeon)."]}